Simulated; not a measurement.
{"formula": "Tl3Np2VSe6", "space_group": "C2/m", "property": "magnetic ground state among collinear orders", "method": {"name": "r²SCAN+rVV10", "program": "dft", "known_error": "On compounds of Ce, Yb and the actinides in our tests, it told rightly whether a magnet has a net moment or is an antiferromagnet in 29 of 41, and gave moments to 30 of 43 that have no magnetic order."}, "notes": ["The moments are spins alone, and a site's is that within a sphere whose radius is about 0.4 of its atom's shortest bond.", "A label such as Se1 counts that element's sites, in the structure's order.", "The values with spin–orbit coupling rest on a further run, with no atom moved and the spins started along c. All the others leave it out. A small change in an actinide's spin doesn't show that the coupling matters little.", "The polarisation is averaged over about 0.1 eV.", "A partly filled 5f shell has several states in r²SCAN, and a calculation can end in one that is up to 0.1 eV per atom above the lowest, with another gap and another ranking of the magnetic orders.", "The moments on neptunium are the spins alone, without the orbital moment, which opposes the spin and is usually as large or larger. The real moments on neptunium, and their order, may be quite different, or they may vanish.", "The ground state's two gaps alone don't show whether spin–orbit coupling has inverted the bands.", "r²SCAN+rVV10 can give a metal moments that are too large, or that the real one lacks, and can choose the wrong order."], "caution": "Some of these results are doubtful; see the notes after them.", "values": {"magnetic_order": "ferromagnetic", "kind_of_order_is_decided_in_this_method": false, "net_moment_μB_per_formula_unit": 10.0, "magnetisation_T": 0.35, "site_moments_μB": {"Np": 3.52, "V": 2.38, "Se1": -0.06, "Se2": -0.06}, "spin_polarisation_at_fermi_level_percent": 100, "whole_band_gap_of_the_insulating_spin_eV": 1.67, "with_spin_orbit": {"sizes_of_spin_moments_μB": {"Np": 3.32, "V": 2.43}, "net_spin_moment_μB_per_formula_unit": 9.73}, "without_it_on_the_same_k_points": {"sizes_of_spin_moments_μB": {"Np": 3.52, "V": 2.38}, "net_spin_moment_μB_per_formula_unit": 10.0}, "list_of_orders": [{"order": "spins opposed in none of the Np–V pairs at 4.05 Å, none of the Np–Np pairs at 4.06 Å and half at 8.04 Å", "energy_meV_per_magnetic_atom": -0.1}, {"order": "parallel spins", "energy_meV_per_magnetic_atom": 0}, {"order": "spins opposed in none of the Np–V pairs at 4.05 Å, none of the Np–Np pairs at 4.06 Å and all at 8.04 Å", "energy_meV_per_magnetic_atom": 0.3}, {"order": "spins opposed in all of the Np–V pairs at 4.05 Å, all of the Np–Np pairs at 4.06 Å and none at 8.04 Å", "energy_meV_per_magnetic_atom": 34}, {"order": "Np opposed to V (spins opposed in all of the Np–V pairs at 4.05 Å, none of the Np–Np pairs at 4.06 Å and none at 8.04 Å)", "energy_meV_per_magnetic_atom": 53}]}, "structure": {"cell": {"a": 7.093, "b": 12.165, "c": 8.039, "beta": 106.63}, "sites": [["Tl", "2a", 0, 0, 0], ["Tl", "4g", 0, 0.3282, 0], ["Np", "4h", 0, 0.1669, 0.5], ["V", "2d", 0, 0.5, 0.5], ["Se", "4i", 0.255, 0, 0.7065], ["Se", "8j", 0.2244, 0.343, 0.7005]], "relaxed_in": "r²SCAN+rVV10", "starting_structure": "a calculated one from the Alexandria database"}, "ground_state": {"method": "r²SCAN+rVV10", "program": "dft", "energy_above_hull_meV_per_atom": 33}, "notes_on_the_results": {"notes": ["By their coarse meshes of k-points, the list's energies can be several meV off.", "The magnetic order is undecided, since the lowest states are too close to rank with confidence. One of them has opposed spins and no net moment, and the values are for another.", "This is the lowest state found from 14 collinear starts. The list's distances and energies, per Np or V atom, are from rougher runs with fewer k-points, on the structure relaxed from parallel spins. With the full k-points, and relaxed only where that promised a gain, the best other state of short period (spins opposed in none of the Np–V pairs at 4.05 Å, none of Np–Np at 4.06 Å and all at 8.04 Å) lies 0.7 meV per Np or V atom higher. An order that turns over less often, as with two layers up and two down, or unevenly, as with one spin in four, lies closer to parallel spins, at +0.3 meV per Np or V atom with the full k-points, but isn't counted as the best other state. The list leaves out further states, from +35 up.", "It is a half-metal, with its gap in the minority spin. r²SCAN puts the filled 5f levels of neptunium too high and the empty ones too low, which can close a gap, and then makes its magnetic order and spin polarisation unreliable.", "The ground state's bands, in r²SCAN+rVV10, touch or overlap only slightly, and that functional can close a real gap."]}}